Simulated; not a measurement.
{"formula": "Zr6Pt7Ga16", "space_group": "Fm-3m", "property": "relaxed structure and formation energy", "method": {"name": "r²SCAN", "program": "dft", "known_error": "On alloys and other crystals with few anions or none in our tests, it missed measured formation enthalpies by 0.05 eV per atom and volumes by 1.5% on average. Its competing phases and elements may have used any of our builds. Put on one zero, their energies agreed within 0.13 meV per atom in nine of ten, but about one magnetic run in fifty ended in another state."}, "notes": ["The values with spin–orbit coupling rest on a further run, with no atom moved. All the others leave it out.", "The hull is built from a list of measured and predicted phases of these elements, in the same method. Most of those were relaxed by a learned potential and then loosely by DFT, which in a few left the potential's cell as it was.", "In our tests the cohesive energies of 22 transition metals missed by 0.4 eV per atom on average, and a compound carries its elements' errors in proportion.", "The states at the Fermi level are averaged over about 0.1 eV.", "A label such as Pt1 counts that element's sites, in the structure's order.", "The formation energy is relative to ω-Zr (lower in r²SCAN than its usual form), fcc Pt and α-Ga.", "Our list of phases has no other structure of this formula, so none was compared."], "structure": {"cell": {"a": 12.437}, "sites": [["Zr", "24e", 0.3013, 0, 0], ["Pt", "4a", 0, 0, 0], ["Pt", "24d", 0, 0.25, 0.25], ["Ga", "32f", 0.1227, 0.1227, 0.1227], ["Ga", "32f", 0.3459, 0.3459, 0.3459]], "relaxed_in": "r²SCAN", "before_relaxation": {"source": "a calculated one from the Materials Project", "space_group": "Fm-3m", "cell": {"a": 12.526}, "sites": [["Zr", "24e", 0.3112, 0, 0], ["Pt", "4a", 0, 0, 0], ["Pt", "24d", 0, 0.25, 0.25], ["Ga", "32f", 0.1204, 0.1204, 0.1204], ["Ga", "32f", 0.339, 0.339, 0.339]]}}, "values": {"formation_energy_eV_per_atom": -0.73, "energy_above_hull_meV_per_atom": 62, "cohesive_energy_eV_per_atom": 4.84, "band_gap_eV": 0.0, "states_at_fermi_level_per_eV_per_atom": 0.3, "unenhanced_sommerfeld_coefficient_mJ_per_K2_per_mol_of_atoms": 0.7, "density_g_per_cm3": 10.46, "volume_Å3_per_atom": 16.58, "magnetic_order": "none", "formation_energy_with_spin_orbit_eV_per_atom": -0.722, "band_gap_with_spin_orbit_eV": 0.0, "states_at_fermi_level_with_spin_orbit_per_eV_per_atom": 0.27, "dimensions_of_bonding": 3, "is_polar": false, "nearest_neighbours_Å": {"Pt–Ga": 2.55, "Zr–Ga": 2.77}, "neighbours": {"Zr": "8 Ga (4 at 2.77 and 4 at 3.10 Å), 4 Pt at 3.17 Å and 4 Zr at 3.49 Å", "Pt1": "8 Ga at 2.64 Å [cube]", "Pt2": "8 Ga (4 at 2.55 and 4 at 2.71 Å) and 4 Zr at 3.17 Å [distorted icosahedron]", "Ga1": "4 Pt (1 at 2.64 and 3 at 2.71 Å), 6 Ga (3 at 2.83 and 3 at 3.05 Å) and 3 Zr at 3.10 Å", "Ga2": "3 Pt at 2.55 Å, 3 Zr at 2.77 Å and 3 Ga at 2.83 Å"}, "lowest_mixture_of_other_formulas": [{"formula": "ZrPtGa2", "space_group": "Cmcm", "share_of_atoms": 0.644, "formation_energy_eV_per_atom": -0.86, "structure_is_from": "Alexandria"}, {"formula": "Zr2Pt7Ga16", "space_group": "Cmmm", "share_of_atoms": 0.287, "formation_energy_eV_per_atom": -0.675, "structure_is_by_analogy": true}, {"formula": "ZrGa2", "space_group": "Imma", "share_of_atoms": 0.069, "formation_energy_eV_per_atom": -0.642, "structure_is_from": "our own calculations"}], "energy_above_that_mixture_meV_per_atom": 62}, "notes_on_the_results": {"notes": ["DFT reaches this structure both by itself and after a learned potential has taken the relaxation's first steps. No distortion of lower symmetry was looked for, except any that an order of spins or orbitals brings, so the crystal may be unstable against one.", "The ZrGa₂ in the mixture lies 26 meV per atom below a measured form, which is in space group Cmmm (COD 1522709).", "The relaxed crystal is itself among the listed phases, one from the Materials Project, and the Materials Project or the COD lists a sample in its space group.", "No lower state came from starting with parallel spins."]}, "run_times": {"relaxation_and_ground_state": ["The learned potential PET-MAD, first guess at the structure, which DFT may not use (29 atoms): 15 s on 4 vCPUs (Intel Xeon).", "r²SCAN single point, 5 runs (29 atoms): from 13 s (4×4×4 k-mesh, light settings) to 29 s (4×4×4 k-mesh, spin-polarised, light settings) on 4 vCPUs (AMD EPYC), summing to 1.9 min.", "r²SCAN single point (29 atoms, 6×6×6 k-mesh): 12 s on 16 vCPUs (AMD EPYC).", "r²SCAN relaxation, 3 runs (29 atoms): from 10 s (3×3×3 k-mesh, 5 steps) to 27 s (5×5×5 k-mesh, 9 steps) on 16 vCPUs (AMD EPYC), summing to 54 s.", "r²SCAN single point with band energies (29 atoms, 5×5×5 k-mesh, bands at 32 k-points): 19 s on 16 vCPUs (AMD EPYC).", "r²SCAN single point with density of states (29 atoms, 4×4×4 k-mesh, 8×8×8 k-mesh for the density of states): 15 s on 16 vCPUs (AMD EPYC).", "r²SCAN+SOC single point with density of states (29 atoms, 4×4×4 k-mesh, 8×8×8 k-mesh for the density of states): 59 s on 16 vCPUs (AMD EPYC).", "Together these used 51 vCPU-minutes."]}}